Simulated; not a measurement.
{"property": "XPS core-level shifts at a defect", "host": "Hf₀.₅Zr₀.₅O₂ in hafnia's polar orthorhombic form, with Hf and Zr in alternate (001) planes", "formula": "HfZrO4", "space_group": "Pc", "defect": "Y on a site of Zr", "symbol": "Y_Zr(-1)", "charge": -1, "series": ["Core-level shifts of Y in Hf₀.₅Zr₀.₅O₂ in hafnia's polar orthorhombic form, with Hf and Zr in alternate (001) planes", "Core-level shifts of the host's atoms around a guest on a site of Zr in Hf₀.₅Zr₀.₅O₂ in hafnia's polar orthorhombic form, with Hf and Zr in alternate (001) planes"], "method": "Every value is calculated by DFT, and not measured, in the plane-wave PAW program VASP 6.6.1. The cell has 144 sites, on a lattice from r²SCAN in our DFT code, with one mean-value k-point, a cutoff of 410 eV and the PAW files Hf_sv_GW, O, Y_sv and Zr_sv. The start is the lowest state of this charge in an earlier search of many sites, shapes and spins, in r²SCAN and HSE06. Its relaxation is in the meta-GGA r²SCAN, as a closed shell. That state's bonds, charges and core levels are used to choose at most three atoms, within 5.5 Å of the defect. On that structure, r²SCAN, the screened hybrid HSE06 and the GGA PBEsol give each one's binding energy as the difference of two total energies (ΔSCF), without and with a whole core hole. Its electron leaves the cell, the valence electrons relax, and the atoms and the other core electrons are held. The hole has no spin, and there is no spin–orbit coupling. Such an energy holds a constant of the PAW file, so only its shift is given, from a reference in the same supercell. Our own code aligns each cell with the perfect one by its far atoms' core levels, and takes out the potential of a charged defect's images, as Kumagai and Oba's point charges (Phys. Rev. B 89, 195205) in the crystal's calculated static permittivity. Bader charges are from critic2, with the smooth valence density summed in the whole density's basins, so they can differ from all-electron ones. The warm-ups start from neutral atoms' density, which in a charged cell draws a harmless warning from VASP's mixer (BRMIX).", "definitions": "A positive shift is to a higher binding energy. It's that between two peaks of one sample, with one Fermi level, in the limit of few defects. A defect that moves the Fermi level also moves all the peaks together, which isn't counted. A charged defect's own potential is counted, with no screening by free carriers or by a nearby defect of the other sign. The initial-state part is from the Kohn–Sham core level in the ground state, and the screening part is the rest, which is negative where the electrons screen the hole better than at the reference. The final state is the one that an SCF with a closed shell reached, and there are no satellites, widths or intensities. Few atoms lie beside a dilute defect, so a shift doesn't show that its peak could be seen. A small v is a vacancy.", "lab_check": "This method missed its lab check, whose mark was a mean miss of 25%. On 36 shifts of a host's atom with one or two known bonds changed, r²SCAN's mean miss was 0.63 eV, or 56% of the measured shifts' mean size (59% in HSE06 and 52% in PBEsol). Of the 34 that were measured at 0.3 eV or more, it gave 33 the right sign and 1 almost no shift, but it gave the smaller shift of Si–H in silicon the wrong sign. All are lines of O, C, Si, Ge or As, so no metal's line was checked, and none was measured at a lone defect in a bulk crystal. They are of the same bond at a surface, at an interface or in a film, where its strain, screening and charge differ. Our shift was too large in 13 of the 14 where our defect was charged (mostly O–H), and too small in 15 of the 22 where it was neutral. On 6 shifts between two forms of a guest, mostly in heavily doped or implanted samples, r²SCAN's mean miss was 2.55 eV (89%), with every sign right. Most of that miss is from two shifts in SiO₂ between forms of opposite charge, which it made about 2.5 times too large.", "known_error": "In our tests in r²SCAN, a cell about twice as large moved 35 shifts at 16 charged defects by a mean 0.02 eV (1.5% of their mean size) and at most 0.08, and 12 shifts at 6 neutral ones by a mean 0.04 eV (6%) and at most 0.15, at a deep defect in silicon. A cutoff of 600 eV with harder PAW files for the light elements moved 20 shifts by a mean 0.01 eV (0.7%). Like atoms' core levels in the perfect cells differ by up to 0.04 eV, and mostly by under 0.01, so a shift of under 0.1 eV means little. Searching 61 defects again, with three times the random moves, found a lower state at 7 of their 183 stable charges (4%).", "notes": ["In our tests on a few gas molecules, this PAW file for Hf, with its frozen core, made Hf 4f shifts from the HfO₂ molecule's line about 0.3 eV (19%) larger than all-electron ΔSCF's in PySCF."], "lines": [{"line": "Y 3d", "atom": "Y1", "which": "the defect's own Y", "neighbours_in_r²SCAN": "7 O at 2.15 to 2.35 Å", "Bader_charge_in_r²SCAN_e": 2.24, "against": "the line of Y_Hf(-1) in the same crystal", "shift_eV": {"r²SCAN": 0.02, "HSE06": 0.02, "PBEsol": 0.02}, "agreement_between_methods": "The three methods agree that it's within 0.1 eV of zero. They span 0.00 eV.", "parts_in_r²SCAN_eV": {"initial_state": 0.01, "screening": 0.01}, "alignment_and_images_included_in_r²SCAN_eV": -0.01, "reference_sites_in_r²SCAN": [{"neighbours": "7 O at 2.16 to 2.35 Å", "Bader_charge_e": 2.24}]}, {"line": "O 1s", "atom": "O2", "which": "the O whose bonds the defect changes most, or one of several such, which is on or near a site of its own, 2.2 Å from the nearest part of the defect", "neighbours_in_r²SCAN": "1 Hf at 2.05 Å, 1 Zr at 2.08 Å and 1 Y at 2.15 Å", "Bader_charge_in_r²SCAN_e": -1.34, "against": "the line of O on the same kind of site in the perfect crystal", "shift_eV": {"r²SCAN": -0.43, "HSE06": -0.45, "PBEsol": -0.41}, "shift_from_the_mean_line_of_all_its_sites_eV": {"r²SCAN": -0.65, "HSE06": -0.68, "PBEsol": -0.63}, "agreement_between_methods": "The three methods agree on the sign. They span 0.04 eV, or 9% of their mean size.", "parts_in_r²SCAN_eV": {"initial_state": -0.53, "screening": 0.1}, "alignment_and_images_included_in_r²SCAN_eV": -0.19, "reference_sites_in_r²SCAN": [{"share": 0.25, "neighbours": "2 Hf at 2.12 to 2.24 Å and 2 Zr at 2.15 to 2.26 Å", "Bader_charge_e": -1.34, "shift_from_the_mean_eV": 0.21}, {"share": 0.25, "neighbours": "2 Hf at 2.13 to 2.25 Å and 2 Zr at 2.13 to 2.26 Å", "Bader_charge_e": -1.34, "shift_from_the_mean_eV": 0.23}, {"share": 0.25, "neighbours": "2 Hf at 2.04 to 2.13 Å and 1 Zr at 2.17 Å", "Bader_charge_e": -1.32, "shift_from_the_mean_eV": -0.22}, {"is_this_atom's": true, "share": 0.25, "neighbours": "2 Zr at 2.04 to 2.16 Å and 1 Hf at 2.13 Å", "Bader_charge_e": -1.32, "shift_from_the_mean_eV": -0.22}]}, {"line": "Hf 4f", "atom": "Hf17", "which": "of the Hf at and around the defect, the one with the largest initial-state shift, which is on or near a site of its own, 3.7 Å from the nearest part of the defect", "neighbours_in_r²SCAN": "7 O at 2.04 to 2.28 Å", "Bader_charge_in_r²SCAN_e": 2.64, "against": "the line of Hf in the perfect crystal", "shift_eV": {"r²SCAN": -0.24, "HSE06": -0.24, "PBEsol": -0.23}, "agreement_between_methods": "The three methods agree on the sign. They span 0.01 eV, or 4% of their mean size.", "parts_in_r²SCAN_eV": {"initial_state": -0.24, "screening": 0.0}, "alignment_and_images_included_in_r²SCAN_eV": -0.18, "reference_sites_in_r²SCAN": [{"neighbours": "7 O at 2.04 to 2.25 Å", "Bader_charge_e": 2.66}]}], "structure_in_r²SCAN": {"shape": "One Y lies on a 7-fold site of Zr, with 7 O at 2.15 to 2.35 Å.", "largest_force_eV_per_Å": 0.03, "triplet_above_the_closed_shell_at_this_structure_and_k_point_eV": 4.62, "nearest_and_most_shifted_atoms": {"columns": "atom, x, y and z (Å from the defect's middle), Bader charge (e), and initial-state shift (eV; Hf 4f, O 1s, Y 3d and Zr 3d) from its own site in the perfect crystal, or for one of the defect's own atoms from its reference", "rows": ["Y1 0.000 0.000 0.000 +2.24 +0.01", "O2 0.869 1.794 -0.817 -1.34 -0.53", "O3 1.421 -1.083 1.312 -1.35 -0.40", "O4 -1.873 1.012 -0.814 -1.32 -0.36", "O5 -0.648 1.015 1.940 -1.33 -0.39", "O6 -1.156 -1.465 -1.340 -1.36 -0.44", "O7 -1.315 -1.432 1.309 -1.35 -0.33", "O8 1.609 -1.083 -1.335 -1.34 -0.28", "O9 2.002 1.624 1.765 -1.33 -0.11", "Hf10 -2.337 -0.034 2.534 +2.65 -0.22", "Hf11 -2.332 -0.037 -2.562 +2.65 -0.18", "Hf12 0.298 -2.381 2.519 +2.65 -0.17", "O13 -0.601 0.999 -3.290 -1.33 -0.13", "Hf14 0.294 -2.371 -2.554 +2.65 -0.17", "Zr15 2.611 -2.398 -0.016 +2.67 -0.18", "O16 0.807 -3.381 -0.749 -1.32 -0.15", "Hf17 0.312 2.681 -2.574 +2.64 -0.24"]}, "references": {"Y_Hf(-1)": "One Y lies on a 7-fold site of Hf, with 7 O at 2.16 to 2.35 Å."}, "primitive_cell_Å": ["0.0000 5.0511 0.0000", "-0.0077 0.0000 5.0781", "5.2654 0.0000 -0.0080"], "supercell_matrix": [[-2, 1, -1], [1, -2, -1], [-1, -2, 1]], "nearest_image_Å": 12.5}, "run_times": ["r²SCAN relaxation in VASP, with core levels and a triplet's single point, 2 runs (144 atoms): 695 to 928 s each on 16 vCPUs (AMD EPYC).", "r²SCAN relaxation of the perfect cell in VASP, with core levels (144 atoms): 748 s on 16 vCPUs (AMD EPYC).", "r²SCAN single point in VASP, and its Bader charges in critic2, 3 runs (144 atoms): 177 to 357 s each on 16 vCPUs (AMD EPYC, Intel Xeon).", "r²SCAN single points without a core hole and with each, in VASP, from a semilocal warm-up, 4 runs (144 atoms): 438 to 1,532 s each on 16 vCPUs (AMD EPYC).", "HSE06 single point without a core hole, in VASP, from a semilocal warm-up, 3 runs (144 atoms): 1,267 to 1,587 s each on 16 vCPUs (AMD EPYC).", "HSE06 single point with a core hole, in VASP, from a semilocal warm-up, 9 runs (144 atoms): 953 to 2,067 s each on 16 vCPUs (AMD EPYC, Intel Xeon).", "PBEsol single points without a core hole and with each, in VASP, from a semilocal warm-up, 4 runs (144 atoms): 208 to 772 s each on 16 vCPUs (AMD EPYC).", "PBEsol single point without a core hole, in VASP, from a semilocal warm-up (144 atoms): 122 s on 16 vCPUs (AMD EPYC)."]}